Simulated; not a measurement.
{"formula": "NiTa2Te2O10", "space_group": "P-1", "property": "relaxed structure and formation energy", "method": {"name": "r²SCAN+U (U = 2.4 eV on Ni)", "program": "our DFT code", "known_error": "On oxides and halides with a U in our tests, it missed measured formation enthalpies by 0.03 eV per atom and volumes by 1% on average. Its competing phases and elements may have used any of our builds. Put on one zero, their energies agreed within 0.13 meV per atom in nine of ten, but about one magnetic run in fifty ended in another state."}, "notes": ["A learned potential took the relaxation's first steps, and DFT finished it. No distortion of lower symmetry was looked for, except any that an order of spins or orbitals brings, so the crystal may be unstable against one.", "The values with spin–orbit coupling rest on a further run, with no atom moved and the spins started along c. All the others leave it out. In our tests on six compounds, our DFT code and VASP differed by 0.01 eV per atom on average in the coupling's effect on the formation energy.", "The hull is built from a list of measured and predicted phases of these elements, in the same method. Most of those were relaxed by a learned potential and then loosely by DFT, which in a few left the potential's cell as it was.", "The energies of the metals with a U, and of O₂, F₂ and Cl₂, each have a shift that is fitted to measured formation enthalpies.", "A label such as O1 counts that element's sites, in the structure's order.", "Our list of phases has no other structure of this formula, so none was compared.", "Its gap is called direct or indirect in the zone of the magnetic cell, which is twice as large as the crystal's primitive cell and folds its bands.", "In our tests on oxides of divalent Mn or Ni, the gap in r²SCAN with a U was mostly too narrow, by up to 1.8 eV.", "r²SCAN+U can choose the wrong magnetic order, or give one to a crystal that really has none."], "structure": {"cell": {"a": 4.971, "b": 6.533, "c": 6.574, "alpha": 83.94, "beta": 71.57, "gamma": 68.77}, "sites": [["Ni", "1a", 0, 0, 0], ["Ta", "2i", 0.3518, 0.3853, 0.871], ["Te", "2i", 0.2727, 0.2024, 0.4042], ["O", "2i", 0.0161, 0.3009, 0.0343], ["O", "2i", 0.2766, 0.4017, 0.5978], ["O", "2i", 0.3068, 0.9679, 0.6686], ["O", "2i", 0.3261, 0.8723, 0.1617], ["O", "2i", 0.3993, 0.4135, 0.1776]], "relaxed_in": "r²SCAN+U (U = 2.4 eV on Ni)", "before_relaxation": {"source": "a calculated one from the Open Quantum Materials Database", "space_group": "P-1", "cell": {"a": 4.871, "b": 6.408, "c": 6.475, "alpha": 84.62, "beta": 72.15, "gamma": 69.02}, "sites": [["Ni", "1a", 0, 0, 0], ["Ta", "2i", 0.3528, 0.391, 0.8608], ["Te", "2i", 0.2546, 0.1904, 0.3993], ["O", "2i", 0.015, 0.2979, 0.0358], ["O", "2i", 0.2618, 0.4097, 0.5926], ["O", "2i", 0.3036, 0.9641, 0.6653], ["O", "2i", 0.3184, 0.883, 0.1789], ["O", "2i", 0.3999, 0.4086, 0.1733]]}}, "values": {"formation_energy_eV_per_atom": -2.126, "energy_above_hull_meV_per_atom": 24, "band_gap_eV": 3.46, "gap_is_direct": false, "least_direct_gap_eV": 3.47, "density_g_per_cm3": 7.35, "volume_Å3_per_atom": 12.58, "magnetic_order": "antiferromagnetic", "kind_of_order_is_decided_in_this_method": true, "net_moment_μB_per_formula_unit": 0.0, "formation_energy_with_spin_orbit_eV_per_atom": -2.115, "band_gap_with_spin_orbit_eV": 3.4, "dimensions_of_bonding": 3, "is_polar": false, "nearest_neighbours_Å": {"Ta–O": 1.83, "Te–O": 1.91, "Ni–O": 2.03}, "neighbours": {"Ni": "6 O (2 at 2.03, 2 at 2.09 and 2 at 2.21 Å) [NiO₆ octahedron, angles 81 to 99°]", "Ta": "6 O at 1.83 to 2.18 Å [TaO₆ octahedron, uneven bonds, angles 75 to 103°]", "Te": "4 O at 1.91 to 2.20 Å", "O1": "2 Ta at 1.91 and 2.18 Å and 1 Ni at 2.03 Å", "O2": "1 Te at 1.92 Å and 1 Ta at 1.93 Å (Te–O–Ta 137°)", "O3": "2 Te at 1.91 and 2.20 Å and 1 Ni at 2.21 Å", "O4": "1 Ta at 1.83 Å and 1 Ni at 2.09 Å (Ta–O–Ni 132°)", "O5": "1 Te at 2.03 Å and 2 Ta at 2.05 and 2.14 Å"}, "shortest_distances_of_other_pairs_Å": {"Ta–Ta": 3.22, "Ni–Ta": 3.45}, "lowest_mixture_of_other_formulas": [{"formula": "Ta2O3(TeO3)2", "space_group": "P2_1/c", "share_of_atoms": 0.495, "formation_energy_eV_per_atom": -2.277, "structure_is_from": "the Materials Project"}, {"formula": "NiTa2O6", "space_group": "P4_2/mnm", "share_of_atoms": 0.257, "formation_energy_eV_per_atom": -2.794, "structure_is_from": "the Materials Project"}, {"formula": "Ni2Te3O8", "space_group": "C2/c", "share_of_atoms": 0.248, "formation_energy_eV_per_atom": -1.225, "structure_is_from": "the Materials Project"}], "energy_above_that_mixture_meV_per_atom": 24}, "notes_on_the_results": {"notes": ["Through its 6 O, Ni shares corners with 6 Ta and 4 Te. Through its 6 O, Ta shares edges with 2 Ta, and corners with 3 Ni and 3 Te. Through its 4 O, Te shares an edge with 1 Te, and corners with 2 Ni and 3 Ta.", "The formation energy is relative to Ni's fitted energy, bcc Ta, trigonal Te and O₂'s fitted energy.", "Occupations of the d shells' natural orbitals, out of 1 for each spin, with U = 2.4 eV on Ni: Ni, majority 1.00 × 3, 0.99 × 2 and minority 1.00 × 2, 0.99, 0.14, 0.10."]}, "run_times": {"relaxation_and_ground_state": ["The learned potential PET-OMat, first guess at the structure, which DFT may not use (15 atoms): 13 s on 4 vCPUs (Intel Xeon).", "Our DFT code, r²SCAN+U single point (15 atoms, 60 k-points, spin-polarised): 10 s on 16 vCPUs (AMD EPYC).", "Our DFT code, r²SCAN+U relaxation (15 atoms, 60 k-points, spin-polarised, 8 steps): 34 s on 16 vCPUs (AMD EPYC).", "Our DFT code, r²SCAN+U single point (15 atoms, 60 k-points, light settings): 12 s on 4 vCPUs (AMD EPYC).", "Our DFT code, r²SCAN+U single point, 17 runs (spin-polarised): from 7 s (15 atoms, 60 k-points, light settings) to 35 s (30 atoms, 120 k-points) on 16 vCPUs (AMD EPYC), summing to 3.7 min.", "Our DFT code, r²SCAN+U single point with band energies, 3 runs (30 atoms, spin-polarised): from 17 s (16 k-points, bands at 13 k-points) to 63 s (120 k-points, bands at 101 k-points) on 16 vCPUs (AMD EPYC), summing to 1.9 min.", "Our DFT code, r²SCAN+U+SOC single point with band energies (30 atoms, 16 k-points, bands at 13 k-points): 36 s on 16 vCPUs (AMD EPYC).", "Together these used 1.9 vCPU-hours."]}}